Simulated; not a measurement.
{"formula": "Rb2Li2CeS4", "space_group": "C2/m", "property": "refractive index and optical absorption", "method": {"name": "r²SCAN+rVV10 by independent particles, moved to HSE06's gap, without excitons, local fields, phonons or spin–orbit coupling", "program": "dft", "known_error": "In our tests on 54 crystals with direct gaps over 1.2 eV, it missed the refractive index measured below the gap by 3% on average, while Abbe numbers were about a quarter too high, and absorption near the edge was often only half the measured."}, "notes": ["r²SCAN+rVV10 misplaces the f levels of Ce, so the transitions from or to them are unreliable.", "The onsets share the error of HSE06's gap. In our three tests on gaps that end in an empty f level, HSE06 without spin–orbit coupling lay 0 to 1.1 eV above the measured optical gap.", "Coordinates of k are in the reciprocal axes of the conventional cell.", "The remaining notes are on the crystal's structure and ground state.", "r²SCAN leaves the 4f electron of trivalent Ce at the Fermi level, which can make an insulator a metal. A partly filled 4f shell has several states in r²SCAN, and a calculation can end in one that is up to 0.1 eV per atom above the lowest.", "The gap in r²SCAN+rVV10 is typically 20 to 30% too narrow, by our tests."], "caution": "Some of these results are doubtful; see the notes after them.", "values": {"refractive_index_at_long_wavelengths": 2.15, "electronic_permittivity": 4.6, "refractive_index_at_589_nm": 2.32, "refractive_index_at_589_nm_by_polarisation": {"at 9° from c": 2.17, "nearly perpendicular to the bc plane": 2.38, "along b": 2.39}, "birefringence_at_long_wavelengths": 0.139, "birefringence_at_589_nm": 0.223, "abbe_number": null, "onset_of_direct_absorption_at_1_per_μm_eV": 2.6, "onset_above_band_gap_eV": 0.39, "onset_of_direct_absorption_at_10_per_μm_eV": 2.87, "direct_absorption_at_589_nm_per_μm": 0, "efficiency_of_an_ideal_solar_cell_0.5_μm_thick_by_direct_absorption_percent": 9.0}, "structure": {"cell": {"a": 14.881, "b": 4.135, "c": 7.592, "beta": 109.71}, "sites": [["Rb", "4i", 0.1382, 0, 0.5623], ["Li", "4i", 0.3182, 0, 0.0116], ["Ce", "2a", 0, 0, 0], ["S", "4i", 0.1935, 0, 0.1592], ["S", "4i", 0.4822, 0, 0.2265]], "relaxed_in": "r²SCAN+rVV10", "starting_structure": "a calculated one from the Alexandria database"}, "ground_state": {"method": "r²SCAN+rVV10", "program": "dft", "energy_above_hull_meV_per_atom": 0, "magnetic_order": "none"}, "notes_on_the_results": {"notes": ["Every transition is moved up by 1.15 eV, which makes the least direct gap 2.47 eV, as in HSE06. The band gap in HSE06 is 2.21 eV, and without phonons nothing is absorbed between the two.", "The transition across r²SCAN+rVV10's least direct gap, at the zone-boundary point k = (1, 0, −0.5), is forbidden or nearly so: its Kane energy 2|p|²/m is under 0.01 eV. The first transition at that point whose mean Kane energy is 1 eV or more lies 2.77 eV higher.", "Some polarisation reaches 1 per μm at 2.58 eV, and at 2.81 eV all of them do, a spread of 0.23 eV. The first polarisation lies along b and the last at 7° from c, 90° apart.", "Up to 9 eV, the mean ε₂, smoothed by 0.1 eV, has peaks of 4.0 at 3.3 eV, 2.8 at 4.9 eV, 3.8 at 6.3 eV and 6.1 at 8.3 eV.", "The mean index rises by 0.2674 from 656 to 486 nm, for an Abbe number of 4.9, which doesn't count, since the crystal absorbs at or near those wavelengths.", "Sunlight (AM1.5G) offers 10.5 mA/cm² above the band gap of 2.21 eV, of which a film 500 nm thick on a mirror, with no reflection at its front, absorbs 5.2 by direct transitions. With only the radiative loss of a perfect absorber with that gap, a film's efficiency would be 9.0%.", "Spin–orbit coupling, which is left out, narrows the least direct gap by 0.13 eV, and may move the onsets by as much.", "The remaining notes are on the crystal's structure and ground state.", "Its Ce comes out tetravalent, with no moment, which is doubtful in a compound without N, O, F or Cl: in our tests Ce was trivalent in all 30 such compounds that had a gap and a measured structure, though most of their formulas ask for that. So the real crystal, if it exists, may have moments on Ce, and then a narrower gap or none, whatever the method's usual error."]}, "run_times": {"this_property": ["HSE06 single point with band energies (9 atoms, 80 k-points, bands at 4 k-points): 94 s on 16 vCPUs (AMD EPYC).", "r²SCAN+rVV10 single point with independent-particle optics (9 atoms, 80 k-points, 83 bands, k·p interpolation between the k-points): 40 s on 4 vCPUs (AMD EPYC).", "r²SCAN+rVV10 single point with independent-particle optics (9 atoms, 80 k-points, 1 k-point for the optics, 26 empty bands): 26 s on 4 vCPUs (AMD EPYC).", "Together these used 29 vCPU-minutes."]}}